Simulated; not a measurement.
{"formula": "HoCr2Si2", "space_group": "I4/mmm", "property": "altermagnetism and spin splitting", "method": {"name": "r²SCAN", "program": "our DFT code", "known_error": "Its classing of a given order agreed with a second analysis for all 137 antiferromagnets in our tests, so it is as sure as the calculated order and structure."}, "notes": ["In the calculated order, spins are opposed in all of the Cr–Cr pairs at 2.80 Å and in none at 3.96 Å. The real crystal's pattern can be another.", "The class leaves out the moments of the 4f electrons that are held in the core, and so holds only while those have no order of their own.", "The remaining notes are on the crystal's structure and ground state.", "Ho is calculated as trivalent, with its 4f electrons held in the core, so their moment and levels are left out. Its PAW file is pslibrary's, regenerated with an added f projector that was set by agreement with VASP.", "r²SCAN can give a metal moments that are too large, or that the real one lacks, and can choose the wrong order.", "r²SCAN's large moments on Cr made several metals' volumes over 5% too large in our tests."], "values": {"is_altermagnet_without_4f_moments": false, "largest_spin_moment_within_a_sphere_without_4f_moments_μB": 2.83}, "structure": {"cell": {"a": 3.957, "c": 10.677}, "sites": [["Ho", "2a", 0, 0, 0], ["Cr", "4d", 0, 0.5, 0.25], ["Si", "4e", 0, 0, 0.389]], "relaxed_in": "r²SCAN", "starting_structure": "a measured one from the Crystallography Open Database"}, "ground_state": {"method": "r²SCAN", "program": "our DFT code", "energy_above_hull_meV_per_atom": 0, "magnetic_order_without_4f_moments": "antiferromagnetic"}, "notes_on_the_results": {"notes": ["It isn't an altermagnet, since an inversion takes one spin's atoms to the other's, which makes the two spins' bands the same at every k-point. None of the orders that were searched is one."]}}